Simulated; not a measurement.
{"formula": "Ag2CdSnS4", "space_group": "Pmn2_1", "property": "quasiparticle band gap", "method": {"name": "G₀W₀ from r²SCAN with the DFT code's correction for the incomplete basis, without phonons or spin–orbit coupling, but for the values that name the coupling", "program": "The DFT code, with the basis correction from", "known_error": "In our tests on 29 compounds of Ag, G₀W₀ from r²SCAN with the basis correction and the self-energy's diagonal alone missed 16 measured band gaps by 0.2 eV on average (by 7% in the median) and by 0.4 at worst, and was too wide in 4 and too narrow in 12. It lay from 0.27 eV below to 0.70 eV above the 13 measured optical gaps, which excitons can lower, and differed from them by 9% in the median. Spin–orbit coupling was included in those tests."}, "notes": ["For the gap with spin–orbit coupling, each band edge is moved as the coupling moves it in r²SCAN."], "structure": {"cell": {"a": 7.993, "b": 7.169, "c": 6.752}, "sites": [["Ag", "4b", 0.2461, 0.1727, 0], ["Cd", "2a", 0, 0.3463, 0.4821], ["Sn", "2a", 0, 0.6691, 0.9857], ["S", "2a", 0, 0.3555, 0.8596], ["S", "2a", 0, 0.6725, 0.3424], ["S", "4b", 0.2433, 0.838, 0.8715]], "relaxed_in": "r²SCAN+rVV10", "starting_structure": "a calculated one from the Open Quantum Materials Database"}, "values": {"band_gap_eV": 1.63, "gap_type": "direct", "valence_top_at": "Γ", "conduction_bottom_at": "Γ", "least_direct_gap_eV": 1.63, "numerical_error_eV": 0.25, "quasiparticle_weight_at_valence_top": 0.75, "quasiparticle_weight_at_conduction_bottom": 0.79, "gap_between_the_same_states_in_r²SCAN_eV": 0.76, "gap_between_the_same_states_with_bare_exchange_eV": 7.3, "band_gap_with_spin_orbit_eV": 1.62, "least_direct_gap_with_spin_orbit_eV": 1.62}, "ground_state": {"method": "r²SCAN+rVV10", "program": "dft", "energy_above_hull_meV_per_atom": 8, "band_gap_eV": 0.71, "band_gap_with_spin_orbit_eV": 0.71, "magnetic_order": "none"}, "notes_on_the_results": {"notes": ["G₀W₀ starts from r²SCAN without rVV10, whose gap on this structure is 0.76 eV.", "On 64 k-points, with the screening and the empty bands cut off at 100 eV, G₀W₀'s gap is an unconverged 1.27 eV between the final edge states. Extrapolating the mesh, from 32 and 64 points, changes that by +0.03 eV. The DFT code's own correction for the incomplete basis, taken from two further runs on 32 k-points, one without it and one with it and with the program's own choice of bands and screening cutoff, changes it by +0.33 eV. The numerical error is about ±0.25 eV, mostly from the basis. The basis's share of that error isn't measured for this crystal, but is taken as 40% of the correction, and at least 0.25 eV.", "The compact d levels of Ag converge very slowly with the basis in GW, so where they form a band edge, the gap rests on the DFT code's correction for that basis, and may be off by a few tenths of an eV.", "Spin–orbit coupling changes r²SCAN's gap by under 0.02 eV.", "As is usual, this G₀W₀ takes only the self-energy's diagonal, and linearises the quasiparticle equation. The weights Z are from the runs without the basis correction.", "The DFT code gives the quasiparticle levels and their correction for the basis, and our own scripts extrapolate them in k-points and interpolate them onto a denser mesh of k-points."]}, "run_times": {"this_property": ["G₀W₀@r²SCAN quasiparticle energies with their ground state, 2 runs (16 atoms, 974 bands, 100 eV screening cutoff): 41 s (16 k-points) and 2.1 min (32 k-points) on 16 vCPUs (Intel Xeon).", "G₀W₀@r²SCAN quasiparticle energies with their ground state (16 atoms, 64 k-points, 974 bands, 100 eV screening cutoff): 2.9 min on 60 vCPUs (Intel Xeon).", "r²SCAN+rVV10 single point with band energies, 2 runs (16 atoms, 72 k-points): 10 s (bands at 7 k-points) and 12 s (bands at 11 k-points) on 16 vCPUs (Intel Xeon).", "G₀W₀@r²SCAN quasiparticle energies without the basis correction, with their ground state (16 atoms, 32 k-points, 974 bands, 100 eV screening cutoff): 3.8 min on 4 vCPUs (Intel Xeon).", "G₀W₀@r²SCAN quasiparticle energies with the basis correction, with their ground state (16 atoms, 32 k-points, 581 bands, 100 eV screening cutoff): 3.8 min on 4 vCPUs (Intel Xeon).", "r²SCAN single point, 2 runs (16 atoms): 20 s (36 k-points) and 34 s (96 k-points) on 4 vCPUs (AMD EPYC).", "r²SCAN single point with band energies (16 atoms, 72 k-points, bands at 93 k-points): 33 s on 16 vCPUs (AMD EPYC).", "r²SCAN single point with band energies (16 atoms, 72 k-points, bands at 4 k-points): 25 s on 4 vCPUs (AMD EPYC).", "r²SCAN+SOC single point with band energies (16 atoms, 48 k-points, with a search for the band edges over many further k-points): 34 s on 16 vCPUs (Intel Xeon).", "Together these used 4.6 vCPU-hours."]}}